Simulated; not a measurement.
{"material": "amorphous In₈₇Ge₁₃ oxide", "nominal_atomic_percent": {"Ge": 5.07, "In": 33.92, "O": 61.01}, "how_its_cells_were_made": "The learned potential PET-MAD-S 1.6 cooled 6 melts of about 100 atoms (starting temperature 3000 to 3500 K) at 67 to 230 K/ps, with its pressure corrected to DFT's, to 45% of their starting temperature, and then to 300 K in a few ps. VASP, in r²SCAN+rVV10 without spin, then relaxed each glass's atoms and volume at 0 K. Springs kept the hot anions from pairing. So fast a quench leaves more disorder than a real glass has, and the composition may really crystallise or unmix.", "cells": 6, "density": {"method": "The volume that VASP's r²SCAN+rVV10 gave after the learned potential's quench.", "known_error": "It was 4% from the measured density (root mean square) in 45 oxide glasses and dense films.", "g_per_cm3": 6.54}, "thermal_conductivity": {"method": "Calculated by the harmonic theory of Allen and Feldman, in r²SCAN+rVV10 without spin, by our plane-wave PAW DFT code. That relaxed each cell's atoms again at its volume, to 0.003 eV/Å, and found its force constants by perturbation theory, at 500 eV and Γ. They were interpolated to 4×4×4 wavevectors, with the long-ranged forces of the Born charges. A mode's diffusivity sums its couplings to the others by the heat flux, and we gave that sum's delta function a Gaussian's standard deviation of 0.98 to 1 meV, which is four spacings of the lower half of the modes. The modes have Bose–Einstein statistics, and the structure is frozen at every temperature. Anharmonicity, the long free paths of sound waves, any electrons' heat and a film's interfaces are left out.", "known_error": "It usually reads low, and it failed its check on films. For about 55 bulk oxide glasses at room temperature, it gave a median 0.8 of the measured value, and 0.65 to 1.1 for eight in ten. About a quarter of those were measured as diffusivities, which we multiplied by our own heat capacities. For 19 oxide and nitride films the median was 0.8 too, but that range was 0.5 to 1.6, and it predicted the changes between one laboratory's films no better than assuming none. In–Zn and In–Ga–Zn oxides read 0.45 to 0.75, and no oxide of Hf or Zr could be checked. Other temperatures are nearly unchecked, and the cold values can be much lower still, as Si₃N₄'s was at 100 K.", "numerical_tests": "In tests on three to fourteen oxide cells each, other k-points, a higher cutoff or HSE06 moved the value at 300 K by under 2%. Twice the atoms moved Al₂O₃'s by 2%, and SiO₂'s by −1 ± 8%. VASP's force constants, with our own sum, agreed within 3% in two cells.", "cautions": ["Some of these results are doubtful; see the notes after them."], "at_300_k_w_per_m_k": 0.759, "its_standard_error_over_the_cells": 0.008, "by_cell_at_300_k_w_per_m_k": {"1": 0.755, "2": 0.774, "3": 0.771, "4": 0.731, "5": 0.78, "6": 0.741}, "thermal_diffusivity_at_300_k_mm2_per_s": 0.312, "by_temperature_w_per_m_k": {"100 K": 0.441, "150 K": 0.572, "200 K": 0.66, "250 K": 0.718, "300 K": 0.759, "400 K": 0.806, "500 K": 0.832, "600 K": 0.847}, "notes_on_the_results": {"cautions": ["In cell 5, the Bragg reflections are near or over our limit for a glass, so there may be some crystalline order."]}}, "minimum_thermal_conductivity": {"method": "Cahill and Pohl's formula, for comparison, with the speeds of sound from Voigt's averages of VASP's r²SCAN+rVV10 elastic constants. For those a learned potential proposed how the ions follow a strain.", "known_error": "For about 75 oxides and nitrides, the value at 300 K was a median 1.0 times the measured one, and 0.7 to 1.6 for eight in ten. Such cells' Young's moduli average about a fifth under the measured ones, so the speeds are probably a tenth low.", "longitudinal_and_transverse_speeds_km_per_s": [4.93, 2.44], "at_300_k_w_per_m_k": 0.88, "at_high_temperature_w_per_m_k": 0.97}, "thermodynamics": {"method": "Our harmonic sums over the same r²SCAN+rVV10 modes of our DFT code, at constant volume.", "known_error": "They weren't checked against measurements. They leave out anharmonicity, expansion, the glass transition and the configurational entropy.", "heat_capacity_j_per_g_k": {"100 K": 0.17, "150 K": 0.245, "200 K": 0.301, "250 K": 0.343, "300 K": 0.372, "400 K": 0.41, "500 K": 0.431, "600 K": 0.443}, "vibrational_entropy_at_300_k_j_per_k_and_mole_of_atoms": 22.1, "zero_point_energy_mev_per_atom": 62.6}, "vibrations": {"method": "Our sums over the same harmonic r²SCAN+rVV10 modes and Allen–Feldman diffusivities of our DFT code, with the cells pooled. A participation ratio is 1 where all atoms share a mode's energy equally.", "known_error": "They weren't checked against measurements. In four cells of various glasses, VASP's wavenumbers agreed within about 5 cm⁻¹ (root mean square). So small a cell describes the lowest band poorly, and overstates a localised mode's participation ratio.", "columns": ["per cent of the modes", "their mean diffusivity in mm²/s", "per cent of the conductivity at 300 K", "their mean participation ratio at Γ", "per cent of the infrared intensity at Γ, by the Born charges of every cell"], "by_wavenumber_per_cm": {"0 to 50": [2.1, 0.78, 6.8, 0.2, 0.2], "50 to 100": [9.7, 0.465, 18.3, 0.29, 1.4], "100 to 150": [12.2, 0.421, 20.5, 0.33, 2.8], "150 to 200": [9.9, 0.374, 14.4, 0.37, 4.3], "200 to 250": [8.6, 0.269, 8.7, 0.37, 6.4], "250 to 300": [7.1, 0.193, 4.9, 0.34, 6.4], "300 to 350": [6.5, 0.21, 4.6, 0.27, 9.3], "350 to 400": [6.3, 0.241, 4.8, 0.26, 14.1], "400 to 450": [6.5, 0.249, 4.7, 0.26, 15.2], "450 to 500": [6.3, 0.256, 4.3, 0.26, 12.4], "500 to 550": [6.2, 0.24, 3.7, 0.23, 7.9], "550 to 600": [5.4, 0.193, 2.4, 0.19, 4.5], "600 to 650": [4.3, 0.122, 1.1, 0.13, 4.1], "650 to 700": [3.1, 0.084, 0.5, 0.09, 3.1], "700 to 750": [3.0, 0.068, 0.3, 0.07, 4.0], "750 to 800": [1.7, 0.041, 0.1, 0.04, 2.4], "800 to 850": [1.0, 0.027, 0.0, 0.03, 1.4], "850 to 900": [0.1, 0.004, 0.0, 0.01, 0.1]}}, "dielectric_response": {"method": "Perturbation theory in r²SCAN+rVV10 by our DFT code, on a shifted 2×2×2 mesh, with the ions' part from the harmonic modes at Γ. One soft mode can dominate that part in a cell, so these are medians over every cell.", "known_error": "These weren't themselves checked against measurements. In 356 oxide cells both constants were a median 2% above those of a method in VASP, whose static constant erred by about 25% against measured oxides. That one was 1.6 to 1.8 times too high for five of nine films with much La or Zr, and only 0.4 to 0.6 of the four highest measured constants, those of Nb₂O₅, SrTa₂O₆, LaLuO₃ and a bismuth borate.", "electronic_dielectric_constant": 4.31, "static_dielectric_constant": 15.0, "mean_born_charges_e": {"Ge": 3.44, "In": 3.26, "O": -2.1}}, "notes_on_the_results": {"remarks": ["1 of the 6 melts showed Bragg peaks at first, and ended amorphous only when cooled again, faster."]}, "run_times": ["r²SCAN+rVV10 relaxation, perturbation theory with a field and Allen–Feldman sums in our DFT code, 6 runs (100 atoms): 664 to 916 s each on 16 vCPUs (AMD EPYC, Intel Xeon)."]}